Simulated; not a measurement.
{"property": "binding of a point defect to a dislocation", "host": "SiC", "host_structure": "zinc-blende", "dislocation": "90° Shockley partial", "burgers_vector": "1/6⟨112⟩, 1.78 Å long", "line": "⟨110⟩", "glide_plane": "{111}", "core": "C core", "form": "glide set, with the double-period reconstruction", "defect": "Ti in place of Si", "series": ["Substitutes for Si, and its vacancy, at the 90° Shockley partial (C core; double period) in 3C-SiC, by defect", "Ti in place of Si at the dislocations of 3C-SiC, by dislocation"], "definition": "The defect's energy in the perfect crystal less that at its best place found at the core, each over the same cell without it, so that a positive value means attraction. The defect is defined by the atoms added and removed, and may take any shape. The main value has the Fermi level at the middle of each method's own gap, and on each side the charge that HSE06 makes stable there, among those found. The cores' own bands keep their filling.", "cell": "A periodic cell of 576 atoms, 12.3 Å long along the line, has two straight dislocations of opposite sign, joined by a ribbon of intrinsic stacking fault. Each lies 15 Å from the nearest other, and the cell was strained to cancel its mean stress, except along the line. The two cores are chemically unlike. One dislocation takes the defect.", "method": "Plane-wave PAW DFT in our DFT code, at 0 K, with no vibrations or spin–orbit coupling. Every run has a cutoff of 330 eV (the middle of its fade, and below the program's default for many elements) and Gaussian smearing of 0.01 eV. r²SCAN relaxed the structures, at its own lattice. The values in HSE06 and a dielectric-dependent r²SCAN hybrid (15.3% exact exchange, which is 1/ε∞ in r²SCAN) are single points on those. Each supercell's energy follows our DFT code's search for lower electronic states, magnetic ones included. The reference is a perfect supercell of 576 atoms with the same length along the line. Forces are under 0.02 eV/Å, at the k-point (¼, ¼, ¼). Charged cells have Kumagai and Oba's correction, with r²SCAN's static permittivity (a mean of 9.8), and the two cells are aligned by the potential at the atoms farthest from the cores. A charge counts only where our own test finds its carriers bound to the defect, and not spread through the cell or along a core. A carrier that only a hybrid's own relaxation would trap is missed.", "search": "At the core the learned potential PET-MAD made 65 relaxations, from unlike sites and from random leaps. At each charge of the main search another learned potential relaxed 45 starts. DFT relaxed 18 structures: the lowest of those and some sites picked for their strain or bonding, and at other charges its own lowest and some with a bond opened. The perfect crystal was searched likewise, with 3 in DFT.", "known_errors": "This kind of calculation missed its small check against measurements. In Si, r²SCAN binds neutral O 44% and neutral B 90% more strongly than measured, and neutral Au 53% more weakly, though measurements average over sites. A weaker check of sites, mostly against images of nitride alloys, passed with 9 of 10: in eight cases in GaN, AlN and diamond (four from one experiment) r²SCAN puts the solute on the observed side of the core, as its size alone would, and in GaN it picks the dislocation that gathers more Al, but not the one that gathers more Mg. Binding energies in other hosts, and the charge levels, are unchecked. In 15 repeats, a cell with 1.8 times the atoms changed r²SCAN's binding by 0.025 eV (3%) on average, and by up to 0.08 eV (20%) for a charged dopant in GaAs. In 5, a longer line changed it by 0.016 eV (1%) on average. In 29 random cases, two searches from different seeds, one twice as wide and neither with exchanges of atoms, gave main values within 0.05 eV in 25. For a vacancy and an interstitial in SiC they differed by 0.6 and 0.7 eV (19 and 66%). In 6 cases the energy at some charge differed by over 0.1 eV, so the other charges and the levels are less sure. On 67 bindings in 14 semiconductors, r²SCAN in VASP differed by 0.024 eV (2%) on average, and at most by 0.18 eV (43%), for Cu in InP. That leaves out five in which VASP ended in another spin state, and those in which it gave no value. In 58 tests of r²SCAN, PBEsol and RPBE on small cells, these settings gave forces within 0.5% of those at 600 eV with the default cores.", "charge": {"at_the_core": 0, "in_the_perfect_crystal": 0}, "binding_energy_eV": {"r²SCAN": 0.83, "HSE06": 0.84, "dielectric-dependent r²SCAN hybrid": 0.85}, "agreement": "All find attraction. They span 0.02 eV, or 2% of their mean size.", "by_charge": {"+2": {"r²SCAN at the core": "leaves holes in a band", "r²SCAN in the perfect crystal": "leaves holes in a band"}, "+1": {"r²SCAN at the core": "leaves holes in a band", "r²SCAN in the perfect crystal": "not calculated"}, "0": {"r²SCAN at the core": "4 C at 1.96–2.16 Å, 0.0 μB", "r²SCAN in the perfect crystal": "4 C at 2.00 Å, 0.0 μB", "binding_eV": {"r²SCAN": 0.83, "HSE06": 0.84}}, "−1": {"r²SCAN at the core": "5 C at 1.89–2.35 Å, 1.0 μB, but not stable while the clean core is neutral, so the core itself may hold these carriers", "r²SCAN in the perfect crystal": "not calculated"}, "−2": {"r²SCAN at the core": "2 C at 1.82–2.08 Å, 0.0 μB, but not stable while the clean core is neutral, so the core itself may hold these carriers", "r²SCAN in the perfect crystal": "leaves electrons in a band"}}, "charge_levels": {"about": "Transitions between the charges that count, in eV above the perfect crystal's valence edge, so with no shallow, hydrogen-like ones. HSE06 has only the charges that r²SCAN makes stable, or nearly so, in or near its gap, at the core or in the crystal. The core's are given only within the window in which the clean core stays neutral, as judged by the clean array's bands and by opening a bond to trap two carriers.", "r²SCAN": {"crystal's_gap": 1.72, "in_the_perfect_crystal": "none found", "window": [0.52, 1.72], "at_the_core": "none found", "binding_eV_with_the_Fermi_level_at_the_window's_ends": [0.83, 0.84]}, "HSE06": {"crystal's_gap": 2.23, "in_the_perfect_crystal": "none found", "window": [0.55, 2.23], "at_the_core": "none found", "binding_eV_with_the_Fermi_level_at_the_window's_ends": [0.84, 0.84]}}, "by_place": {"about": "r²SCAN's binding at each unlike place that it relaxed, with the charge 0 there and in the perfect crystal.", "columns": ["x from the core's middle (Å)", "y", "the clean site's volume (% over the crystal's)", "nearest atoms", "binding (eV)"], "rows": [[-0.3, 0.6, 5.1, "4 C at 1.96–2.16 Å", 0.83], [3.1, 0.6, 6.8, "4 C at 1.95–2.09 Å", 0.77], [1.9, 3.0, 6.6, "4 C at 2.00–2.10 Å", 0.76], [0.3, 0.6, 5.1, "4 C at 1.93–2.19 Å", 0.64], [-8.8, -6.9, 0.2, "4 C at 2.00–2.01 Å", 0.01, "between the dislocations"], [-1.7, -4.5, -4.6, "4 C at 1.94–1.99 Å", -0.38]]}, "structures_in_r²SCAN": {"about": "Of the main states. Atoms are given in Å from the guest, with z along the line, and at the core y normal to {111}. The crystal's nearest neighbours are 1.89 Å apart. A Löwdin charge depends on its basis, and suits only a comparison of the two places.", "clean_core": {"period_ang": 6.16, "in_6.16_ang_of_line": {"rings_of_3_4_5_or_7_atoms": {"5": 4, "7": 8}, "atoms_without_their_four_usual_neighbours": {"C bonded to 1 C and 3 Si": 4}}, "shortest_and_longest_bonds_ang": {"Si–C": [1.82, 2.01], "C–C": [1.68, 1.69]}, "least_and_greatest_bond_angle_deg": [92, 136]}, "at_the_core": {"ang_from_the_core's_middle": 0.7, "side": "away from the extra half-plane (stretched)", "clean_site's_Voronoi_volume_percent_over_the_crystal's": 5.1, "clean_site's_neighbours": {"C": 4}, "electron's_potential_energy_at_the_clean_site_over_the_far_atoms'_eV": -0.18, "nearest_atoms": "4 C at 1.96–2.16 Å", "ang_off_its_site": 0.17, "host_atoms_that_moved_over_0.3_bonds": 0, "Lowdin_charge_e": 1.18, "moment_added_to_the_cell_muB": 0.0, "atoms": ["Ti 0.00 0.00 0.00", "C 1.00 -0.81 -1.48", "C 0.40 1.99 -0.35", "C -1.88 -0.71 -0.47", "C -0.27 -0.86 1.96", "C 2.46 -0.74 -0.64", "Si -0.50 2.52 1.20", "Si -2.69 -0.02 1.07", "Si 0.27 -2.63 1.35", "Si 0.92 -0.02 3.04", "C -1.80 -0.78 2.50", "Si 0.44 -2.60 -1.81", "Si -0.49 2.52 -1.92", "C -2.37 1.88 1.12", "Si -2.52 -0.02 -2.06", "Si 0.93 0.00 -3.22", "Si -2.14 -2.56 -0.41", "C 0.50 1.88 2.77"]}, "in_the_perfect_crystal": {"nearest_atoms": "4 C at 2.00 Å", "ang_off_its_site": 0.0, "host_atoms_that_moved_over_0.3_bonds": 0, "Lowdin_charge_e": 1.16, "moment_added_to_the_cell_muB": 0.0, "relaxation_volume_from_the_cell's_pressure_ang3": 5.3, "atoms": ["Ti 0.00 0.00 0.00", "C 0.95 -0.67 -1.63", "C 0.95 -0.67 1.63", "C -1.89 -0.67 0.00", "C 0.00 2.00 0.00", "Si 0.00 0.00 3.10", "Si 0.00 0.00 -3.10", "Si -2.69 0.00 1.55", "Si -0.89 2.53 1.55", "Si -2.69 0.00 -1.55", "Si -0.89 2.54 -1.55", "Si -1.79 -2.53 0.00", "Si 1.79 2.53 0.00", "Si 0.90 -2.53 1.55", "Si 2.69 0.00 1.55", "Si 0.90 -2.53 -1.55", "Si 2.69 0.00 -1.55"]}}, "run_times": ["r²SCAN relaxation of the host alone in the dipole's cell, with a search for lower electronic states, in our DFT code (576 atoms): 19 s on one H100.", "a search of a defect's sites and shapes, with the learned potential PET-MAD, 2 runs (576 atoms): 184 to 257 s each on 16 vCPUs (AMD EPYC).", "r²SCAN relaxation of the defect in the dipole's cell, with a search for lower electronic states, in our DFT code, 18 runs (576 atoms): 22 to 93 s each on one H100.", "relaxations with a learned potential, and not DFT, 8 runs (576 atoms): 5 to 8 s each on one shared H100.", "r²SCAN relaxation of the host after the guest has left, in the dipole's cell, with a search for lower electronic states, in our DFT code, 2 runs (576 atoms): 19 to 20 s each on one H100.", "HSE06 single point of the defect in the dipole's cell, with a search for lower electronic states, in our DFT code, 4 runs (576 atoms): 38 to 55 s each on one H100.", "HSE06 single point of the host alone in the dipole's cell, with a search for lower electronic states, in our DFT code (576 atoms): 29 s on one H100.", "r²SCAN relaxation of carriers that the clean core traps, in the dipole's cell, with a search for lower electronic states, in our DFT code, 2 runs (576 atoms): 24 to 63 s each on one H100.", "dielectric-dependent r²SCAN hybrid single point of the defect in the dipole's cell, with a search for lower electronic states, in our DFT code (576 atoms): 61 s on one H100.", "dielectric-dependent r²SCAN hybrid single point of the host alone in the dipole's cell, with a search for lower electronic states, in our DFT code (576 atoms): 43 s on one H100.", "r²SCAN relaxation of the host alone in the perfect supercell, with a search for lower electronic states, in our DFT code (576 atoms): 245 s on 16 vCPUs (AMD EPYC).", "r²SCAN relaxation of the defect in the perfect supercell, with a search for lower electronic states, in our DFT code, 3 runs (576 atoms): 22 to 32 s each on one H100.", "HSE06 single point of the defect in the perfect supercell, with a search for lower electronic states, in our DFT code (576 atoms): 35 s on one H100.", "HSE06 single point of the host alone in the perfect supercell, with a search for lower electronic states, in our DFT code (576 atoms): 29 s on one H200.", "dielectric-dependent r²SCAN hybrid single point of the defect in the perfect supercell, with a search for lower electronic states, in our DFT code (576 atoms): 42 s on one H100.", "dielectric-dependent r²SCAN hybrid single point of the host alone in the perfect supercell, with a search for lower electronic states, in our DFT code (576 atoms): 36 s on one H200."]}